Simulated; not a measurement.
{"formula": "C", "space_group": "Fd-3m", "property": "the optical frequencies, with the atoms that move in each", "method": {"name": "lattice dynamics at Γ, starting from the crystal as relaxed in PBE+D3", "program": "our DFT code", "run_in": "PBE+D3", "as_run": ["Our DFT code calculated the vibrations at Γ by perturbation theory in PBE+D3, for the relaxed crystal."], "in_general": "The harmonic frequencies at the zone centre of the primitive cell are calculated in the ground state's own method and magnetic order, for a metal or an insulator. They leave out the longitudinal shift, anharmonicity and the rest of the zone, so they can't show that a crystal is stable. Against 15 or more crystals' measurements, r²SCAN's and HSE06's highest frequency was typically 2 or 3% off, more if soft. Our DFT code gives the force constants, or VASP the forces on displaced atoms, from which our own scripts take them. The scripts impose the crystal's symmetry and the acoustic sum rule, and find the modes."}, "notes": ["Our DFT code calculated the vibrations at Γ by perturbation theory in PBE+D3, for the relaxed crystal."], "structure": {"origin_choice": 2, "cell": {"a": 3.557}, "sites": [["C", "8a", 0.125, 0.125, 0.125]], "relaxed_in": "PBE+D3", "starting_structure": "a measured one from the Crystallography Open Database"}, "values": {"lowest_optical_vibration_at_Γ_in_cm⁻¹": 1306, "highest_vibration_at_Γ_without_the_longitudinal_shift_in_cm⁻¹": 1306}, "notes_on_the_results": {"notes": ["Optical vibrations at Γ in cm⁻¹: 1306 (×3).", "The root mean square of all the frequencies at Γ, with the three acoustic ones as zero, is 924 cm⁻¹."]}, "run_times": {"this_calculation": ["Our DFT code, PBE+D3 DFPT Γ-point phonons with their ground state (2 atoms, 9×9×9 k-mesh): 3 s on 4 vCPUs (Intel Xeon)."]}}